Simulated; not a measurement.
{"subject": "A step of wet etching: the Si–O bond of Si(CH₃)(OH)₂–OSiH₃, attacked in water by NH₂OH, by its O, with 3 further water molecules", "context": "The cluster is a free molecule that stands for one site of a low-k organosilicate, with no lattice to hold it. The etchant is met in hydroxylamine strippers. Clusters and etchants are crossed systematically, so this needn't be a workable etch, and one step's rate isn't a film's etch rate.", "cluster_smiles": "C[Si:1](O)(O)[O:2][SiH3]", "etchant_smiles": "[OH:3]N", "numbered_atoms": "1 is the centre, 2 leaves it, and 3 or an atom like it attacks. Protons on N, O, S and halogens are free to move, so the names are of the starting forms.", "total_charge": 0, "method": {"search": "A learned potential (OrbMol-v2), with a correction for the solvent that we fitted to DFT, searched at random for the complexes, intermediates and saddles, with protons passing directly or by way of the other molecules. It kept only paths on which the named etchant breaks the named bond, though a water may bind the centre too, and which leave the cluster's other bonds whole. So an attack by another of the molecules, on another bond or on a capping group may be faster. Most of that search ran on a quicker network that we taught to copy the potential, which then refined the lowest. All structures are closed shells, so no path by way of radicals, or of the solid's own electrons and holes, was searched.", "structures_and_vibrations": "B3LYP-D4 in PySCF, in a C-PCM continuum of water with SMD's radii (but at least 2 Å for metals), then converged the lowest candidates, followed each saddle downhill to both its ends by relaxations in short steps, and gave the vibrations, by differences of its forces. Its basis is def2-SVP on H to F, and def2-TZVP on heavier atoms without the main groups' f functions, with diffuse functions on N, chalcogens and halogens. Every structure, vibration and energy here is from DFT or beyond. ", "energies": "Final energies are single points by PySCF, in the def2-TZVPD basis with density fitting, in SMD's continuum of water at 25 °C, with SMD18's radii for Br and I and at least 2 Å for each metal. Elements past Kr have def2's scalar-relativistic core potentials, and there is no other relativity, no spin–orbit coupling and no counterpoise correction. The second continuum is C-PCM, with 1.2 times the van der Waals radii (1.32 Å for H, and at least 2.4 Å for metals) and no surface tensions. The values in a vacuum are on the same structures. There most ions with two or more negative charges don't bind their last electrons, which only the basis holds in. CCSD(T) is a composite estimate of its basis limit in a vacuum, with ωB97M-V's solvation energy added: Hartree–Fock in quadruple zeta, MP2's correlation extrapolated from triple and quadruple zeta (both by PySCF), and Psi4's DLPNO-CCSD(T) less its local MP2 in triple zeta, with its normal cut-offs, but for a tight one on pairs and looser ones on triples. The bases are jun-cc-pV(n+d)Z for H, B to F and Al to Cl, cc-pwCVnZ for the d block, and aug-cc-pwCVnZ less its highest diffuse shell for the heavier p block, with core potentials from Cu on. The d block's outer cores and the heavier p block's d shells are correlated, and other cores are frozen. On 14 small reactions of ours, the local approximation was 0.014 eV (0.6% of their mean size) from canonical CCSD(T) on average, and at most 0.04 eV (3%), and bound every complex a little too weakly.", "charges_and_bond_orders": "Charges, Wiberg's bond orders (both in intrinsic atomic orbitals) and frontier levels are ωB97M-V's in SMD. Atoms are numbered by their lines in that point's own structure, and angles are in degrees.", "free_energies": "A free energy adds to each method's energy the zero-point and thermal terms of a rigid rotor and harmonic oscillator, with Grimme's free-rotor entropy for soft modes, at 1 mol/L. Each state is the lowest arrangement that was found for it, with no symmetry number or entropy of conformers, so values are for one bond. Changes of conformer and of hydrogen bonds, the moves of protons away from an intermediate's centre or within the reactants' and products' complexes, and a metal's uptake of water are all taken to be fast.", "barriers_and_rates": "The barrier is the largest rise in free energy along the path, from the separate reactants, their complex, or any intermediate that is reached before that rise's top. B3LYP-D4, with estimated thermal terms, judges which minima off the path are so reached. But where such a minimum seemed deep enough to raise the barrier, and its way in lay within about 30 kJ/mol of that top, ωB97M-V at 25 °C settles it for all methods. Every method's barrier is along the path that is lowest by ωB97M-V, which needn't be its own lowest. Rates are Eyring's, with no tunnelling or recrossing. The continuum is that of pure water at 25 °C at every temperature, which is a rough stand-in for a hot or concentrated bath, and its own entropy is counted in the energy. Bringing molecules together costs a gas's entropy here, so a barrier from the separate reactants probably grows too fast with temperature, by roughly 15 kJ/mol in 100 K, and these rates give no reliable activation energy."}, "known_errors": "These calculations missed their check against measurements, in every method. On 31 measured rates of molecules in water, ωB97M-V's barriers are 13 kJ/mol (17%) off on average, which is over a hundredfold in rate. It orders 49 of 53 clearly different pairs of molecules' rates rightly, but its differences are about as far off as the measured ones are large. Against 19 etch rates of Si, Ge and their compounds, each taken as one site's barrier, it's 27 kJ/mol (30%) off, and orders only 16 of 21 clear pairs rightly, so it doesn't predict selectivities. Its 22 activation energies are 30 kJ/mol (51%) too low on average. No molecule tested an oxidation, fluoride's attack on Si, or any bond of Si or Ge but Si–O, and nothing tested HfO₂, ZrO₂, a low-k film or any III–V compound but AlN. For Si–O bonds, ωB97M-V's barriers are 13 kJ/mol (19%) too high on average for four methylsiloxanes with H₃O⁺ and OH⁻, but 30 (30%) too low against six etch rates of silica. In our own tests, three new searches in place of the one, with an earlier and less thorough way of following them up, moved 102 barriers by 4 kJ/mol (6%) on average, 13 of them by over 10, and by at most 26. Converging and vibrating the structures again in a triple-zeta basis on every atom moved 21 smaller cases' barriers by 1.2 kJ/mol (1.4%) on average, and by at most 4. The forces leave out the grid's response. Adding it, on a finer grid, moved 34 structures' free energies by 0.3 kJ/mol on average (0.4% of a typical barrier), and by at most 3.", "separate_reactants": {"about": "The zero of every level is the cluster alone at 1 mol/L, and the etchant together with its waters at 1 mol/L, each in the continuum.", "cluster": {"centre": "Si2", "centre's_charge": 1.86, "centre's_neighbours": [{"atoms": "Si2–O5", "group": "O(Si), which leaves", "length_ang": 1.635, "bond_order": 0.72, "charge": -1.02, "hydrogen_bonds_accepted": 0}, {"atoms": "Si2–C1", "group": "CH₃", "length_ang": 1.839, "bond_order": 0.8, "charge": -0.94, "angle_from_the_leaving_atom": 112}, {"atoms": "Si2–O3", "group": "OH", "length_ang": 1.648, "bond_order": 0.75, "charge": -0.91, "hydrogen_bonds_accepted": 0, "angle_from_the_leaving_atom": 110}, {"atoms": "Si2–O4", "group": "OH", "length_ang": 1.653, "bond_order": 0.74, "charge": -0.92, "hydrogen_bonds_accepted": 0, "angle_from_the_leaving_atom": 104}], "highest_filled_eV": -10.98, "lowest_empty_eV": 0.73}, "etchant_with_its_waters": {"molecules": "H₃NO + 3 H₂O", "highest_filled_eV": -10.059}}, "mechanism": "associative: the centre takes a new group, and the bond breaks afterwards", "lowest_path_found": [{"point": "the reactants' complex", "molecules": "Si₂CH₈O₃ + H₃NO + 3 H₂O", "free_energy_at_25_C_kJ_per_mol": {"ωB97M-V": 23.0, "PBE0-D3(BJ)": 13.5, "r²SCAN-D4": 11.0, "LC-ωPBE-D3(BJ)": 19.5, "ωB97M-V in C-PCM": 26.4}, "energy_without_thermal_terms_by_ωB97M-V_kJ_per_mol": -38.0, "centre": "Si2", "centre's_charge": 1.83, "centre's_neighbours": [{"atoms": "Si2–O5", "group": "O(Si), which leaves", "length_ang": 1.647, "bond_order": 0.7, "charge": -1.02, "hydrogen_bonds_accepted": 0}, {"atoms": "Si2–C1", "group": "CH₃", "length_ang": 1.843, "bond_order": 0.81, "charge": -0.94, "angle_from_the_leaving_atom": 110}, {"atoms": "Si2–O3", "group": "OH", "length_ang": 1.655, "bond_order": 0.73, "charge": -0.91, "hydrogen_bonds_accepted": 1, "angle_from_the_leaving_atom": 106}, {"atoms": "Si2–O4", "group": "OH", "length_ang": 1.633, "bond_order": 0.8, "charge": -0.96, "hydrogen_bonds_accepted": 0, "angle_from_the_leaving_atom": 110}]}, {"point": "saddle 1", "what": "Between the two ends of its descents, Si2–O7 forms.", "unstable_mode_per_cm": "77i", "that_mode_mostly_changes": ["Si2–O7"], "free_energy_at_25_C_kJ_per_mol": {"ωB97M-V": 50.4, "PBE0-D3(BJ)": 55.5, "r²SCAN-D4": 47.7, "LC-ωPBE-D3(BJ)": 53.8, "ωB97M-V in C-PCM": 62.3}, "energy_without_thermal_terms_by_ωB97M-V_kJ_per_mol": -11.0, "centre": "Si2", "centre's_charge": 1.79, "centre's_neighbours": [{"atoms": "Si2–O5", "group": "O(Si), which leaves", "length_ang": 1.697, "bond_order": 0.62, "charge": -1.03, "hydrogen_bonds_accepted": 0}, {"atoms": "Si2–C1", "group": "CH₃", "length_ang": 1.858, "bond_order": 0.79, "charge": -0.92, "angle_from_the_leaving_atom": 102}, {"atoms": "Si2–O3", "group": "OH", "length_ang": 1.675, "bond_order": 0.71, "charge": -0.91, "hydrogen_bonds_accepted": 0, "angle_from_the_leaving_atom": 97}, {"atoms": "Si2–O4", "group": "OH", "length_ang": 1.67, "bond_order": 0.72, "charge": -0.91, "hydrogen_bonds_accepted": 0, "angle_from_the_leaving_atom": 97}, {"atoms": "Si2–O7", "group": "O(N)", "length_ang": 2.244, "bond_order": 0.23, "charge": -0.61, "hydrogen_bonds_accepted": 2, "angle_from_the_leaving_atom": 175}]}, {"point": "intermediate 1", "what": "an adduct", "molecules": "Si₂CH₁₁NO₄ + 3 H₂O", "free_energy_at_25_C_kJ_per_mol": {"ωB97M-V": 49.5, "PBE0-D3(BJ)": 51.7, "r²SCAN-D4": 45.2, "LC-ωPBE-D3(BJ)": 51.7, "ωB97M-V in C-PCM": 56.1}, "energy_without_thermal_terms_by_ωB97M-V_kJ_per_mol": -22.4, "centre": "Si2", "centre's_charge": 1.76, "centre's_neighbours": [{"atoms": "Si2–O5", "group": "O(Si), which leaves", "length_ang": 1.753, "bond_order": 0.56, "charge": -1.04, "hydrogen_bonds_accepted": 0}, {"atoms": "Si2–C1", "group": "CH₃", "length_ang": 1.873, "bond_order": 0.77, "charge": -0.93, "angle_from_the_leaving_atom": 96}, {"atoms": "Si2–O3", "group": "OH", "length_ang": 1.706, "bond_order": 0.65, "charge": -0.88, "hydrogen_bonds_accepted": 1, "angle_from_the_leaving_atom": 93}, {"atoms": "Si2–O4", "group": "OH", "length_ang": 1.685, "bond_order": 0.71, "charge": -0.92, "hydrogen_bonds_accepted": 0, "angle_from_the_leaving_atom": 93}, {"atoms": "Si2–O7", "group": "O(N)", "length_ang": 1.906, "bond_order": 0.41, "charge": -0.61, "hydrogen_bonds_accepted": 1, "angle_from_the_leaving_atom": 176}]}, {"point": "saddle 2", "what": "Between the two ends of its descents, Si2–O5 breaks.", "unstable_mode_per_cm": "67i", "that_mode_mostly_changes": ["Si2–O5"], "free_energy_at_25_C_kJ_per_mol": {"ωB97M-V": 98.9, "PBE0-D3(BJ)": 95.3, "r²SCAN-D4": 86.1, "LC-ωPBE-D3(BJ)": 100.3, "ωB97M-V in C-PCM": 101.0}, "energy_without_thermal_terms_by_ωB97M-V_kJ_per_mol": 31.2, "centre": "Si2", "centre's_charge": 1.79, "centre's_neighbours": [{"atoms": "Si2–O5", "group": "O(Si), which leaves", "length_ang": 2.565, "bond_order": 0.14, "charge": -1.03, "hydrogen_bonds_accepted": 2}, {"atoms": "Si2–C1", "group": "CH₃", "length_ang": 1.846, "bond_order": 0.82, "charge": -0.92, "angle_from_the_leaving_atom": 83}, {"atoms": "Si2–O3", "group": "OH", "length_ang": 1.64, "bond_order": 0.78, "charge": -0.92, "hydrogen_bonds_accepted": 0, "angle_from_the_leaving_atom": 82}, {"atoms": "Si2–O4", "group": "OH", "length_ang": 1.645, "bond_order": 0.76, "charge": -0.89, "hydrogen_bonds_accepted": 1, "angle_from_the_leaving_atom": 83}, {"atoms": "Si2–O7", "group": "O(N)", "length_ang": 1.756, "bond_order": 0.56, "charge": -0.61, "hydrogen_bonds_accepted": 0, "angle_from_the_leaving_atom": 177}]}, {"point": "the products' complex", "molecules": "SiCH₇NO₃ + SiH₄O + 3 H₂O", "free_energy_at_25_C_kJ_per_mol": {"ωB97M-V": 40.1, "PBE0-D3(BJ)": 36.2, "r²SCAN-D4": 32.6, "LC-ωPBE-D3(BJ)": 42.4, "ωB97M-V in C-PCM": 44.6}, "energy_without_thermal_terms_by_ωB97M-V_kJ_per_mol": -21.4, "centre": "Si2", "centre's_charge": 1.82, "centre's_neighbours": [{"atoms": "Si2–O5", "group": "OH(Si), which leaves", "length_ang": 3.716, "bond_order": 0, "charge": -0.91, "hydrogen_bonds_accepted": 1}, {"atoms": "Si2–C1", "group": "CH₃", "length_ang": 1.842, "bond_order": 0.81, "charge": -0.94}, {"atoms": "Si2–O3", "group": "OH", "length_ang": 1.635, "bond_order": 0.79, "charge": -0.94, "hydrogen_bonds_accepted": 0}, {"atoms": "Si2–O4", "group": "OH", "length_ang": 1.64, "bond_order": 0.77, "charge": -0.94, "hydrogen_bonds_accepted": 0}, {"atoms": "Si2–O7", "group": "O(N)", "length_ang": 1.68, "bond_order": 0.67, "charge": -0.66, "hydrogen_bonds_accepted": 0}]}], "barrier": {"at_25_C_kJ_per_mol": {"ωB97M-V": 98.9, "PBE0-D3(BJ)": 95.3, "r²SCAN-D4": 86.1, "LC-ωPBE-D3(BJ)": 100.3, "ωB97M-V in C-PCM": 101.0}, "range_over_the_methods_kJ_per_mol": 14.9, "that_range_as_percent_of_ωB97M-V's_barrier": 15, "by_ωB97M-V_it_runs": "from the separate reactants to saddle 2", "its_parts_by_ωB97M-V_kJ_per_mol": {"energy_in_a_vacuum": 62.2, "the_continuum": -31.0, "zero_point_energy": 11.1, "thermal_enthalpy": -3.9, "minus_T_times_entropy": 60.5}, "the_same_rise_by_the_structures'_B3LYP-D4_kJ_per_mol": 98.9}, "rates": [{"celsius": 25, "barrier_by_ωB97M-V_kJ_per_mol": 98.9, "log10_of_the_rate_per_second_with_1_mol_per_L_of_etchant": {"ωB97M-V": -4.5, "PBE0-D3(BJ)": -3.9, "r²SCAN-D4": -2.3, "LC-ωPBE-D3(BJ)": -4.8, "ωB97M-V in C-PCM": -4.9}, "log10_of_the_dilute_rate_constant_from_the_separate_reactants_by_ωB97M-V_L_per_mol_s": -4.5}, {"celsius": 80, "barrier_by_ωB97M-V_kJ_per_mol": 110.1, "log10_of_the_rate_per_second_with_1_mol_per_L_of_etchant": {"ωB97M-V": -3.4, "PBE0-D3(BJ)": -2.9, "r²SCAN-D4": -1.5, "LC-ωPBE-D3(BJ)": -3.6, "ωB97M-V in C-PCM": -3.7}}], "net_reaction": {"about": "That bond's reaction with the neutral reagent, between separate molecules in the continuum with no explicit water, each at 1 mol/L but for water, which is pure. Against eight measured equilibria, ωB97M-V's net reactions are 28 kJ/mol (109%) too favourable for the four in which HF replaces a borate's OH, and 6 (47%) off on average for the rest.", "smiles": "C[Si](O)(O)O[SiH3] + NO >> C[Si](O)(O)ON + O[SiH3]", "free_energy_at_25_C_kJ_per_mol": {"ωB97M-V": 18.1, "PBE0-D3(BJ)": 20.0, "r²SCAN-D4": 17.5, "LC-ωPBE-D3(BJ)": 21.3, "CCSD(T)": 19.3, "ωB97M-V in C-PCM": 21.9}, "energy_without_thermal_terms_by_ωB97M-V_kJ_per_mol": 21.9}, "starts_in_the_search": 7670, "series": ["Si–OSiH₃, with OH or CH₃ on the centre, in which what changes is the number of CH₃ groups on the centre", "Si(OH)₂R–OSiH₃, in which what changes is the group R on the centre", "Si(CH₃)(OH)₂–OSiH₃ with each etchant"], "structures_ang": {"the separate cluster": ["C -0.397 -0.706 -1.971", "Si 0.187 -0.639 -0.228", "O 1.637 -1.423 -0.179", "O -0.876 -1.294 0.856", "O 0.368 0.902 0.288", "Si 0.000 2.008 1.450", "H -0.552 -1.749 -2.290", "H -1.351 -0.166 -2.078", "H 0.341 -0.245 -2.646", "H 2.095 -1.509 0.671", "H -1.137 -2.221 0.750", "H 0.542 1.575 2.761", "H 0.614 3.298 1.059", "H -1.471 2.168 1.558"], "the reactants' complex": ["C -3.296 -0.903 -0.758", "Si -1.617 -0.229 -0.406", "O -0.470 -1.172 -1.136", "O -1.386 -0.184 1.210", "O -1.461 1.279 -1.050", "Si -1.033 2.849 -0.852", "O 0.992 0.249 2.121", "N 1.603 -0.955 2.465", "O 2.285 1.403 0.132", "O 0.880 -2.864 0.542", "O 1.651 0.091 -2.131", "H -3.507 -0.880 -1.838", "H -3.375 -1.948 -0.415", "H -4.071 -0.314 -0.241", "H 1.927 0.608 -1.326", "H -0.450 -0.016 1.573", "H 0.072 3.181 -1.783", "H -2.201 3.710 -1.161", "H -0.597 3.102 0.543", "H 0.305 -0.702 -1.560", "H 1.288 -1.278 3.392", "H 2.627 -0.848 2.516", "H 3.227 1.371 0.355", "H 1.812 0.956 0.901", "H 0.384 -2.310 -0.110", "H 1.620 -3.242 0.043", "H 1.389 -1.713 1.764", "H 1.403 0.758 -2.789"], "saddle 1": ["C -0.366 -1.908 0.466", "Si 0.159 -0.342 1.318", "O 1.698 0.258 1.039", "O -1.039 0.755 1.703", "O 0.439 -0.888 2.900", "Si -0.382 -0.969 4.309", "O -0.075 0.529 -0.737", "N 0.554 1.764 -0.892", "O 0.302 1.997 -3.708", "O 1.495 -1.072 -2.339", "O -1.752 0.328 -2.853", "H -0.929 -1.734 -0.461", "H -0.992 -2.500 1.153", "H 0.520 -2.516 0.220", "H -1.691 -0.573 -3.205", "H -1.486 1.137 0.935", "H -0.514 0.368 4.945", "H 0.367 -1.856 5.236", "H -1.746 -1.529 4.116", "H 2.259 0.251 1.828", "H 0.629 1.997 -1.911", "H 1.488 1.721 -0.451", "H -0.496 1.424 -3.614", "H 1.862 -1.771 -1.778", "H -0.031 2.845 -4.036", "H 0.917 -0.548 -1.732", "H 0.022 2.516 -0.429", "H -1.212 0.316 -2.019"], "intermediate 1": ["C -1.867 -0.479 -0.578", "Si -0.203 0.139 -1.176", "O 1.240 -0.445 -0.480", "O -0.045 1.514 -2.138", "O -0.075 -0.939 -2.552", "Si -0.550 -2.410 -3.049", "O -0.227 1.341 0.304", "N 0.941 2.082 0.484", "O 1.363 -1.525 2.048", "O -0.632 0.255 2.832", "O 0.875 2.522 3.256", "H -2.576 -0.523 -1.420", "H -2.315 0.126 0.222", "H -1.754 -1.510 -0.198", "H 1.726 -1.038 -1.071", "H 0.073 1.292 -3.073", "H -1.996 -2.438 -3.404", "H 0.226 -2.795 -4.257", "H -0.325 -3.449 -2.004", "H 0.969 2.884 -0.163", "H 1.763 1.481 0.302", "H 0.979 2.418 1.479", "H 1.320 -1.172 1.126", "H 1.109 -2.457 1.971", "H -0.681 0.615 1.917", "H 0.037 -0.460 2.730", "H 0.323 3.252 3.576", "H 0.302 1.717 3.314"], "saddle 2": ["C 2.301 -0.323 -0.322", "Si 0.593 0.335 -0.563", "O -0.485 -0.373 -1.575", "O -0.073 1.222 0.652", "O -0.061 -1.638 0.940", "Si 0.773 -3.013 1.089", "O 1.014 1.643 -1.657", "N -0.022 2.260 -2.361", "O -2.358 -1.830 -0.247", "O -0.788 -0.117 2.877", "O -1.212 3.545 -0.240", "H 2.504 -0.516 0.740", "H 3.039 0.405 -0.691", "H 2.440 -1.261 -0.880", "H -0.744 4.338 0.065", "H -0.380 0.796 1.495", "H 1.234 -3.553 -0.227", "H -0.045 -4.094 1.721", "H 1.996 -2.863 1.935", "H -1.227 -0.906 -1.197", "H -0.659 1.546 -2.754", "H -0.560 2.903 -1.713", "H -3.003 -1.251 0.187", "H -1.541 -1.820 0.347", "H -1.747 -0.185 2.996", "H -0.543 -0.850 2.222", "H 0.393 2.802 -3.130", "H -0.840 2.802 0.292"], "the products' complex": ["C -2.833 1.345 1.391", "Si -1.047 1.020 1.076", "O -0.118 1.901 2.093", "O -0.598 -0.549 1.246", "O -0.729 -2.058 -0.981", "Si -1.646 -1.596 -2.280", "O -0.836 1.491 -0.522", "N 0.492 1.450 -1.066", "O 2.368 0.961 2.564", "O 1.879 -2.401 -1.172", "O 2.563 -0.024 0.006", "H -3.107 1.008 2.403", "H -3.061 2.420 1.313", "H -3.460 0.803 0.666", "H 3.361 0.334 -0.414", "H -0.691 -1.142 0.459", "H -2.929 -1.100 -1.733", "H -1.898 -2.743 -3.188", "H -0.972 -0.521 -3.053", "H 0.796 1.569 2.307", "H 0.365 1.087 -2.016", "H 1.804 0.525 -0.359", "H 2.355 0.231 3.203", "H 2.527 0.532 1.686", "H 0.252 -2.245 -1.098", "H 2.193 -3.144 -0.635", "H 0.765 2.432 -1.182", "H 2.205 -1.586 -0.713"]}, "run_times": ["search by a learned potential (OrbMol-v2) plus a model of solvation (28 atoms): 677 s on 32 vCPUs (Intel Xeon).", "convergence of saddles, with the descents to their ends, by B3LYP-D4 in C-PCM water, in PySCF, 2 runs (28 atoms): 517 to 669 s each on 8 vCPUs (AMD EPYC, Intel Xeon).", "relaxation of the lowest candidates by B3LYP-D4 in C-PCM water, in PySCF, 3 runs (28 atoms): 302 to 528 s each on 8 vCPUs (AMD EPYC, Intel Xeon).", "vibrations by B3LYP-D4 in C-PCM water, in PySCF, 5 runs (28 atoms): 738 to 1,025 s each on 16 vCPUs (AMD EPYC, Intel Xeon).", "search by a learned potential (OrbMol-v2) plus a model of solvation, 3 runs (13 to 14 atoms): 61 to 363 s each on 16 vCPUs (AMD EPYC, Intel Xeon).", "relaxation of the lowest candidates by B3LYP-D4 in C-PCM water, in PySCF, 5 runs (5 to 14 atoms): 17 to 193 s each on 4 vCPUs (AMD EPYC).", "vibrations by B3LYP-D4 in C-PCM water, in PySCF, 5 runs (5 to 14 atoms): 15 to 393 s each on 4 vCPUs (AMD EPYC, Intel Xeon).", "search by a learned potential (OrbMol-v2) plus a model of solvation, 2 runs (5 to 6 atoms): 18 to 72 s each on 4 vCPUs (AMD EPYC).", "def2-TZVPD single points in PySCF, in four functionals in SMD water, and in ωB97M-V also in C-PCM and a vacuum, 10 runs (5 to 28 atoms): 28 to 1,227 s each on 4 vCPUs (AMD EPYC, Intel Xeon)."]}